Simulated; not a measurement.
{"formula": "CaRh2Bi2", "space_group": "P2_1/m", "property": "optical response and colour of a metal", "method": {"name": "r²SCAN", "program": "dft", "known_error": "In our tests on 21 metals, its reflectance near 633 nm missed the measured one by 4 percentage points in the median, but by 19 to 28 in copper, TiN and AuAl₂, and in an earlier test by 38 in VN."}, "notes": ["The spectrum is that of independent particles, without local fields or spin–orbit coupling. The free electrons' damping isn't calculated, but taken as 0.1 eV. The transitions between bands are smeared by 0.1 eV, and their lifetimes, which would smooth peaks and dips, are left out.", "A reflectance is a flat surface's at normal incidence, and the colour is that of its mirror reflection in daylight. They and ε are means over polarisations. The film is free-standing and has that mean ε, and the sunlight is AM1.5G. The sphere is far smaller than the wavelength, and a value for a range is a mean over photon energy.", "The lowest plasmon is taken as the first energy at which ε₁ rises through zero with an ε₂ under 2, or under 5 if that zero is sharp. The strongest peak of energy loss can lie far higher. Over 8 eV ε₁ often grazes zero, so the plasmon can be many eV wide, and another zero could have counted. Its energy hasn't been tested against measurement."], "structure": {"cell": {"a": 4.929, "b": 4.654, "c": 10.307, "beta": 96.6}, "sites": [["Ca", "2e", 0.2449, 0.25, 0.2638], ["Rh", "2e", 0.2131, 0.25, 0.873], ["Rh", "2e", 0.6734, 0.25, 0.4975], ["Bi", "2e", 0.2081, 0.25, 0.6159], ["Bi", "2e", 0.7429, 0.25, 0.99]], "relaxed_in": "r²SCAN", "starting_structure": "a calculated one from the Alexandria database"}, "values": {"unscreened_plasma_energy_of_free_electrons_eV": 3.53, "least_unscreened_plasma_energy_over_polarisations_eV": 2.26, "polarisation_of_plasmon_and_onset": "in the direction in which the crystal conducts best", "lowest_plasmon_eV": 12.15, "interband_onset_eV": null, "reflectance_percent": {"450 nm": 38, "550 nm": 50, "633 nm": 57, "650 nm": 58}, "permittivity_at_633_nm": {"ε1": -5.2, "ε2": 14}, "interband_ε2": {"0.5 eV": 69, "0.75 eV": 51, "1 eV": 34, "1.25 eV": 24, "1.5 eV": 18, "2 eV": 13, "3 eV": 8.3, "5 eV": 7.8}, "plasmonic_quality_−ε1/ε2_at_633_nm": 0.38, "colour_CIELAB": {"L*": 76, "a*": 2, "b*": 13, "C*": 13}, "sunlight_absorbed_by_an_opaque_piece_percent": 42, "daylight_through_a_10_nm_film_percent": 38, "width_of_hyperbolic_range_eV": 0.0, "absorption_of_a_small_sphere_in_water_um2_per_um3": {"400 to 700 nm": 25, "700 to 1350 nm": 6.0}, "mean_interband_ε2_from_800_to_2500_nm": 37}, "ground_state": {"method": "r²SCAN", "program": "dft", "energy_above_hull_meV_per_atom": 103, "magnetic_order": "none"}, "notes_on_the_results": {"notes": ["The free electrons' plasma energy is 3.53 eV (4.3 along b, 3.7 at 5° from a and 2.3 nearly perpendicular to the ab plane). The plasmon is given for light polarised in the direction in which the crystal conducts best. That polarisation's ε₁ first rises through zero at 2.39 eV, but with an ε₂ of 7.2 that is too damped to count as a plasmon. The lowest zero that is sharp, or has little loss, is the plasmon at 12.15 eV.", "For light polarised in the direction in which the crystal conducts best, the ε₂ of the transitions between bands is already over 1 at 0.3 eV, the lowest energy that is looked at, so no onset is given. A clear window, in which it stays under 1 just above the plasmon, is looked for only where the plasmon lies under 5 eV.", "At 633 nm, depending on the polarisation, the reflectance runs from 52 to 62%, a contrast of 9 points by the unrounded values.", "The absorption of a small sphere of it in water has no strong, clear peak between 0.5 and 5 eV, but rises to 58 μm² per μm³ by 5 eV. The sphere's plasmon needs ε₁ near −3.5 and a small ε₂.", "From 4.20 eV to 5.61 eV, ε₁ is negative for one polarisation and positive for another, and that is the widest of several such stretches. But to count as hyperbolic it has to be larger in size than ε₂ in both, and no such range is 0.05 eV wide. Within that stretch it comes nearest at 4.80 eV, where ε is −1.5 + 7.6i at 13° from a and 1.4 + 7.1i at 19° from c."]}, "run_times": {"this_property": ["r²SCAN single point with independent-particle optics (10 atoms, 270 k-points, 135-point k-mesh for the optics, 172 bands, k·p interpolation between the k-points): 2.0 min on 16 vCPUs (Intel Xeon)."]}}